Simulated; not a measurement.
{"formula": "NbVFe", "space_group": "Imma", "property": "electric field gradients and quadrupole couplings", "method": {"name": "r²SCAN", "program": "dft", "known_error": "In our tests on 74 crystals, none a known magnet or with a U, 83 quadrupole couplings lay typically 10% from the measured ones, but small ones can be far off, and in four salts with nearly degenerate d orbitals Fe's Mössbauer splittings were mostly 1.6 to 3 times too large."}, "notes": ["The gradients are for atoms at rest. Vzz is the tensor's principal value of largest size. A coupling is the size of eQVzz/h, for the isotope's tabulated quadrupole moment Q (Stone, IAEA, INDC(NDS)-0833, 2021).", "The gradients are those of the magnetic state, whose order, uneven filling of the orbitals or slight distortion can give a site a gradient or an asymmetry that the structure's symmetry forbids. Where it makes a site's atoms differ, the largest is given. An NQR line leaves out the hyperfine field of that order, which would split it.", "The remaining notes are on the crystal's structure and ground state.", "r²SCAN puts the magnetic metals Cr, Fe and Co too low in energy beside many of their compounds, so one that has been made can seem unstable, most of all where that element is among its competing phases.", "r²SCAN can give a metal moments that are too large, or that the real one lacks, and can choose the wrong order."], "caution": "Some of these results are doubtful; see the notes after them.", "values": {"sites": {"Nb": {"Vzz_1e21_V_per_m2": -0.97, "asymmetry": 0.77, "Vzz_axis": "along c", "isotope": "93Nb", "quadrupole_coupling_size_MHz": 7.51, "highest_NQR_line_MHz": 1.19}, "V": {"Vzz_1e21_V_per_m2": -1.03, "asymmetry": 0.14, "isotope": "51V", "quadrupole_coupling_size_MHz": 1.3, "highest_NQR_line_MHz": 0.278}, "Fe": {"Vzz_1e21_V_per_m2": 0.69, "asymmetry": 0.19}}}, "structure": {"cell": {"a": 4.965, "b": 4.939, "c": 6.965}, "sites": [["Nb", "4e", 0, 0.25, 0.6257], ["V", "4c", 0.25, 0.25, 0.25], ["Fe", "4a", 0, 0, 0]], "relaxed_in": "r²SCAN", "starting_structure": "a calculated one from the Alexandria database"}, "ground_state": {"method": "r²SCAN", "program": "dft", "energy_above_hull_meV_per_atom": 18, "magnetic_order": "ferrimagnetic", "kind_of_order_is_decided_in_this_method": false}, "notes_on_the_results": {"notes": ["By Löwdin's projections, Nb's d orbitals hold 4.40 electrons, and dxy + dx²−y² − (dxz + dyz)/2 − dz² is −0.05, with z along the axis of Vzz. These counts move charge from anions to cations, so they compare only between sites with like neighbours, and to about 0.03 electron. A positive imbalance makes Vzz more positive, but uneven p orbitals, which aren't counted, often outweigh it.", "At V and Fe, a coarser mesh of k-points may change the gradient by up to a quarter, or by 0.04 × 10²¹ V/m² where it is small.", "The remaining notes are on the crystal's structure and ground state.", "Another structure of this formula, one built by analogy with a form of NbVNi, in space group Amm2, lies 12 meV per atom below the crystal.", "The magnetic order is undecided, since the lowest states are too close to rank with confidence."]}, "run_times": {"this_property": ["r²SCAN single point with electric field gradients, 2 runs (6 atoms, spin-polarised): 40 s (13×13×13 k-mesh) and 79 s (17×17×17 k-mesh) on 16 vCPUs (AMD EPYC).", "r²SCAN single point (6 atoms, 10×10×10 k-mesh, spin-polarised): 79 s on 4 vCPUs (AMD EPYC).", "Together these used 37 vCPU-minutes."]}}